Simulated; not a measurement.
{"formula": "Ir2GeSi", "space_group": "Pmn2_1", "property": "relaxed structure and formation energy", "method": {"name": "r²SCAN", "program": "our DFT code", "known_error": "On alloys and other crystals with few anions or none in our tests, it missed measured formation enthalpies by 0.05 eV per atom and volumes by 1.5% on average. Its competing phases and elements may have used any of our builds. Put on one zero, their energies agreed within 0.13 meV per atom in nine of ten, but about one magnetic run in fifty ended in another state."}, "notes": ["A learned potential took the relaxation's first steps, and DFT finished it. No distortion of lower symmetry was looked for, except any that an order of spins or orbitals brings, so the crystal may be unstable against one.", "The values with spin–orbit coupling rest on a further run, with no atom moved. All the others leave it out. In our tests on six compounds, our DFT code and VASP differed by 0.01 eV per atom on average in the coupling's effect on the formation energy.", "The hull is built from a list of measured and predicted phases of these elements, in the same method. Most of those were relaxed by a learned potential and then loosely by DFT, which in a few left the potential's cell as it was.", "In our tests the cohesive energies of 22 transition metals missed by 0.4 eV per atom on average, and a compound carries its elements' errors in proportion.", "The states at the Fermi level are averaged over about 0.1 eV.", "A label such as Ir1 counts that element's sites, in the structure's order.", "The formation energy is relative to fcc Ir, diamond Ge and diamond Si."], "values": {"formation_energy_eV_per_atom": -0.519, "energy_above_hull_meV_per_atom": 34, "cohesive_energy_eV_per_atom": 6.22, "band_gap_eV": 0.0, "states_at_fermi_level_per_eV_per_atom": 0.5, "unenhanced_sommerfeld_coefficient_mJ_per_K2_per_mol_of_atoms": 1.17, "density_g_per_cm3": 13.51, "volume_Å3_per_atom": 14.91, "magnetic_order": "none", "formation_energy_with_spin_orbit_eV_per_atom": -0.496, "band_gap_with_spin_orbit_eV": 0.0, "states_at_fermi_level_with_spin_orbit_per_eV_per_atom": 0.52, "dimensions_of_bonding": 3, "is_polar": true, "nearest_neighbours_Å": {"Ir–Si": 2.42, "Ir–Ge": 2.46}, "neighbours": {"Ir1": "3 Ge (2 at 2.46 and 1 at 2.48 Å), 3 Si (1 at 2.50 and 2 at 2.56 Å) and 4 Ir (1 at 2.76, 1 at 2.91 and 2 at 3.09 Å)", "Ir2": "3 Si (2 at 2.42 and 1 at 2.44 Å), 3 Ge (1 at 2.51 and 2 at 2.61 Å) and 4 Ir (1 at 2.76, 1 at 2.91 and 2 at 3.09 Å)", "Ge": "6 Ir at 2.46 to 2.61 Å and 2 Si at 2.85 Å", "Si": "6 Ir at 2.42 to 2.56 Å and 2 Ge at 2.85 Å"}, "shortest_distances_of_other_pairs_Å": {"Ge–Ge": 3.45, "Si–Si": 3.45}, "lowest_mixture_of_other_formulas": [{"formula": "Ir4Ge5", "space_group": "P-4c2", "share_of_atoms": 0.45, "formation_energy_eV_per_atom": -0.355, "structure_is_from": "the Materials Project"}, {"formula": "IrSi", "space_group": "Pnma", "share_of_atoms": 0.3, "formation_energy_eV_per_atom": -0.731, "structure_is_from": "the Materials Project"}, {"formula": "Ir3Si2", "space_group": "P-3m1", "share_of_atoms": 0.25, "formation_energy_eV_per_atom": -0.68, "structure_is_by_analogy": true}], "energy_above_that_mixture_meV_per_atom": 30}, "structure": {"cell": {"a": 3.446, "b": 5.562, "c": 6.223}, "sites": [["Ir", "2a", 0, 0.242, 0], ["Ir", "2a", 0, 0.7562, 0.0875], ["Ge", "2a", 0, 0.563, 0.7224], ["Si", "2a", 0, 0.0636, 0.3681]], "relaxed_in": "r²SCAN", "before_relaxation": {"source": "a calculated one from the Open Quantum Materials Database", "space_group": "Pmn2_1", "cell": {"a": 3.388, "b": 5.634, "c": 6.339}, "sites": [["Ir", "2a", 0, 0.2388, 0], ["Ir", "2a", 0, 0.7539, 0.0898], ["Ge", "2a", 0, 0.5627, 0.7287], ["Si", "2a", 0, 0.0627, 0.3647]]}}, "notes_on_the_results": {"notes": ["The crystal lies 34 meV per atom above another structure of this formula, one from Alexandria in space group P2_1/c. That structure has a formation energy of −0.553 eV per atom and 14.8 Å³ per atom, and is listed with 16 atoms in its primitive cell. On its own mesh of k-points, that structure's gap is zero in r²SCAN.", "No lower state came from starting with parallel spins."]}, "run_times": {"relaxation_and_ground_state": ["The learned potential PET-MAD, first guess at the structure, which DFT may not use (8 atoms): 11 s on 4 vCPUs (AMD EPYC).", "Our DFT code, r²SCAN single point, 5 runs (8 atoms): from 7 s (280 k-points, light settings) to 49 s (672 k-points) on 4 vCPUs, summing to 1.9 min.", "Our DFT code, r²SCAN relaxation (8 atoms, 320 k-points, 6 steps): 13 s on 16 vCPUs (Intel Xeon).", "Our DFT code, r²SCAN single point with band energies (8 atoms, 360 k-points, bands at 315 k-points): 8 s on 16 vCPUs (AMD EPYC).", "Our DFT code, r²SCAN single point with density of states (8 atoms, 250 k-points, 2,000-point k-mesh for the density of states): 7 s on 16 vCPUs (AMD EPYC).", "Our DFT code, r²SCAN+SOC single point with density of states (8 atoms, 250 k-points, 2,000-point k-mesh for the density of states): 59 s on 16 vCPUs (Intel Xeon).", "Together these used 31 vCPU-minutes."]}}